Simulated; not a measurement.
{"formula": "Sr3Ta2O8", "space_group": "C2/c", "property": "electric field gradients and quadrupole couplings", "method": {"name": "r²SCAN", "program": "dft", "known_error": "In our tests on 74 crystals, 83 quadrupole couplings of various elements lay typically 10% from the measured ones, and within 25% four times in five, though small ones can be far off."}, "notes": ["The gradients are for atoms at rest. Vzz is the tensor's principal value of largest size. A coupling is the size of eQVzz/h, for the isotope's tabulated quadrupole moment Q (Stone, IAEA, INDC(NDS)-0833, 2021). A site's number counts its element's sites in the structure's order.", "Spin–orbit coupling is left out, which can move the gradients at and beside Ta. In our tests it moved some heavy elements' by next to nothing, and Bi's in Bi₂Se₃ by over half.", "The remaining notes are on the crystal's structure and ground state.", "In a wide-gap oxide of Ti, V, Nb, Ta, Mo or W, the gap in r²SCAN is typically 0 to 15% below the measured edge of absorption, by our tests."], "caution": "Some of these results are doubtful; see the notes after them.", "structure": {"cell": {"a": 9.883, "b": 9.081, "c": 9.608, "beta": 112.71}, "sites": [["Sr", "4e", 0, 0.2392, 0.25], ["Sr", "8f", 0.1845, 0.0535, 0.0028], ["Ta", "8f", 0.0669, 0.3571, 0.6227], ["O", "8f", -0.0468, 0.4498, 0.0867], ["O", "8f", 0.0554, 0.1774, 0.521], ["O", "8f", 0.1199, 0.2914, 0.846], ["O", "8f", 0.231, 0.0882, 0.2969]], "relaxed_in": "r²SCAN", "starting_structure": "a calculated one from the Materials Project"}, "values": {"sites": {"Sr1": {"Vzz_1e21_V_per_m2": -8.24, "asymmetry": 0.94, "isotope": "87Sr", "quadrupole_coupling_size_MHz": 60.7, "highest_NQR_line_MHz": 9.36}, "Sr2": {"Vzz_1e21_V_per_m2": 4.87, "asymmetry": 0.81, "isotope": "87Sr", "quadrupole_coupling_size_MHz": 35.9, "highest_NQR_line_MHz": 5.66}, "Ta": {"Vzz_1e21_V_per_m2": 17.7, "asymmetry": 0.95, "isotope": "181Ta", "quadrupole_coupling_size_MHz": 1354, "highest_NQR_line_MHz": 262}, "O1": {"Vzz_1e21_V_per_m2": 2.48, "asymmetry": 0.34, "Vzz_axis": "at 28° to its shortest bond (to Ta)", "isotope": "17O", "quadrupole_coupling_size_MHz": 1.53, "highest_NQR_line_MHz": 0.451}, "O2": {"Vzz_1e21_V_per_m2": 1.47, "asymmetry": 0.71, "Vzz_axis": "at 24° to its shortest bond (to Ta)", "isotope": "17O", "quadrupole_coupling_size_MHz": 0.91, "highest_NQR_line_MHz": 0.253}, "O3": {"Vzz_1e21_V_per_m2": -4.96, "asymmetry": 0.09, "Vzz_axis": "at 68° to its shortest bond (to Ta)", "isotope": "17O", "quadrupole_coupling_size_MHz": 3.07, "highest_NQR_line_MHz": 0.919}, "O4": {"Vzz_1e21_V_per_m2": -2.56, "asymmetry": 0.21, "Vzz_axis": "at 71° to its shortest bond (to Ta)", "isotope": "17O", "quadrupole_coupling_size_MHz": 1.58, "highest_NQR_line_MHz": 0.471}}}, "ground_state": {"method": "r²SCAN", "program": "dft", "energy_above_hull_meV_per_atom": 68, "magnetic_order": "none"}, "notes_on_the_results": {"notes": ["By Löwdin's projections, O1's p orbital along the axis of Vzz holds 1.63 electrons, and the two across it 1.68 each on average; O3's p orbital along the axis of Vzz holds 1.72 electrons, and the two across it 1.63 each on average; O4's p orbital along the axis of Vzz holds 1.69 electrons, and the two across it 1.63 each on average. These counts move charge from anions to cations, so they compare only between sites with like neighbours, and to about 0.03 electron. In our tests an imbalance of under 0.2 electron followed the gradient poorly.", "Where the asymmetry is near 1, Vzz's sign and axis say little.", "The remaining notes are on the crystal's structure and ground state.", "The crystal's relaxation moved far from the starting structure."]}, "run_times": {"this_property": ["r²SCAN single point with electric field gradients (26 atoms, 96 k-points): 9 s on 16 vCPUs (AMD EPYC).", "r²SCAN single point (26 atoms, 96 k-points): 17 s on 16 vCPUs (AMD EPYC).", "Together these used 6.9 vCPU-minutes."]}}